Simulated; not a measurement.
{"formula": "LaCuTeS", "space_group": "P2_1/c", "property": "point defect", "of": {"defect": "S vacancy"}, "method": {"name": "HSE06 supercell at one k-point, with the atoms held where r²SCAN left them after a search in PBEsol, and corrected for its size", "program": "VASP 6.6.1, with our DFT code for the band gap and the permittivities, and pydefect 0.10.1 for the correction", "known_error": "Seven anion vacancies' levels were 0.5 eV from measured ones on average."}, "notes": ["Charges from +2 to 0 were calculated, in a supercell of 48 atoms whose images lie 10.2 Å apart. There, at one mean-value k-point, away from Γ, VASP relaxed five defect structures with PBEsol, and then, with r²SCAN, the best at each charge that the defect held. A relaxation stops, often at its first step in the second functional, once it is predicted to gain under 4 meV more in the first or 8 meV in the second, and that gain is counted. One that runs out of steps may have up to 50 meV left. The size correction (after Kumagai and Oba) uses a static permittivity of 20 to 26 by axis.", "The remaining notes are on the crystal's structure and ground state.", "r²SCAN puts Cu's and Ag's filled d levels too high, so such a compound's gap is typically 0.6 to 1.1 eV too narrow, and can close.", "With spin–orbit coupling a gap in r²SCAN is usually too narrow, so it needn't be nearer the real one than the gap without."], "caution": "Some of these results are doubtful; see the notes after them.", "structure": {"cell": {"a": 6.514, "b": 7.792, "c": 7.512, "beta": 94.69}, "sites": [["La", "4e", 0.1428, 0.0292, 0.2765], ["Cu", "4e", 0.4289, 0.6541, 0.4564], ["Te", "4e", 0.3805, 0.1088, 0.7228], ["S", "4e", 0.0948, 0.7277, 0.4999]], "relaxed_in": "r²SCAN", "starting_structure": "a measured one from the Crystallography Open Database"}, "values": {"host_band_gap_eV": 1.07, "stable_charges": [2, 1, 0], "further_charges_may_be_stable": true, "transition_levels": [{"charges": "+2/+1", "above_valence_band_eV": 0.51, "below_conduction_band_eV": 0.55}, {"charges": "+1/0", "above_valence_band_eV": 0.75, "below_conduction_band_eV": 0.32}]}, "ground_state": {"method": "r²SCAN", "program": "our DFT code", "energy_above_hull_meV_per_atom": 0, "magnetic_order": "none"}, "notes_on_the_results": {"notes": ["VASP then ran HSE06 on three of the defect's structures and on the perfect cell, with the atoms held. Those are the states that were stable in r²SCAN or might become so, and the hybrid hasn't tested any other charge. The valence-band top is the perfect cell's highest level, moved by r²SCAN's step from its k-point to the true top, and the gap of 1.1 eV is HSE06's by our DFT code. These values leave out spin–orbit coupling, which narrows the ground state's gap by 0.14 eV.", "As the Fermi level rises through the gap, the defect's charge goes from +2 to +1, then 0. (+2/+1) lies 0.51 eV above the valence-band top and 0.55 eV below the conduction-band bottom. (+1/0) lies 0.75 eV above the valence-band top and 0.32 eV below the conduction-band bottom. No negative state was found to be stable in the gap.", "Counting from the valence-band top, the study from r²SCAN's energies, in the same gap, has (+2/+1) at 0.55 eV; (+1/0) at 0.69 eV.", "At a charge of +2, its nearest Cu (at first 2.30 Å away) moves about 0.5 Å outwards. At a charge of +1, with one unpaired electron and 72% of the atoms' spin on four La and one Cu, its nearest Cu (at first 2.30 Å away) moves about 0.2 Å outwards. At a charge of 0, its nearest Cu (at first 2.30 Å away) moves about 0.9 Å inwards.", "Much of the conduction-band bottom lies on La, whose 4f levels r²SCAN misplaces, so the defect's levels are less sure than usual. No run was made at a negative charge, since the search stops where PBEsol shows no level of the defect's own for more electrons, so such a state isn't ruled out."]}, "run_times": {"this_property": ["Our DFT code, r²SCAN single point (16 atoms, 24 k-points): 17 s on 4 vCPUs (AMD EPYC).", "Our DFT code, HSE06 single point, 2 runs (16 atoms, 48 k-points): 2.9 min each on 32 vCPUs (AMD EPYC).", "Our DFT code, r²SCAN single point with band energies (16 atoms, 54 k-points, bands at 4 k-points): 23 s on 4 vCPUs (AMD EPYC).", "Our DFT code, r²SCAN DFPT Γ-point phonons, permittivity and Born charges with their ground state (16 atoms, 112 k-points, further k-points of its own for the field's response): 10 min on 16 vCPUs (AMD EPYC).", "pydefect, finite-size charge corrections, 8 runs: 2 to 3 s each on 4 vCPUs (AMD EPYC), summing to 20 s.", "Its runs, timed or not, include those on the perfect crystal, and the semilocal search for the defect's structures."]}}